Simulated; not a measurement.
{"formula": "NbRh6Ga5", "space_group": "Immm", "property": "optical response and colour of a metal", "method": {"name": "r²SCAN", "program": "dft", "known_error": "In our tests on 21 metals, its reflectance near 633 nm missed the measured one by 4 percentage points in the median, but by 19 to 28 in copper, TiN and AuAl₂, and in an earlier test by 38 in VN."}, "notes": ["The spectrum is that of independent particles, without local fields or spin–orbit coupling. The free electrons' damping isn't calculated, but taken as 0.1 eV. The transitions between bands are smeared by 0.1 eV, and their lifetimes, which would smooth peaks and dips, are left out.", "A reflectance is a flat surface's at normal incidence, and the colour is that of its mirror reflection in daylight. They and ε are means over polarisations. The film is free-standing and has that mean ε, and the sunlight is AM1.5G. The sphere is far smaller than the wavelength, and a value for a range is a mean over photon energy.", "The lowest plasmon is taken as the first energy at which ε₁ rises through zero with an ε₂ under 2, or under 5 if that zero is sharp. The strongest peak of energy loss can lie far higher. Over 8 eV ε₁ often grazes zero, so the plasmon can be many eV wide, and another zero could have counted. Its energy hasn't been tested against measurement."], "values": {"unscreened_plasma_energy_of_free_electrons_eV": 3.59, "least_unscreened_plasma_energy_over_polarisations_eV": 1.75, "polarisation_of_plasmon_and_onset": "along b", "lowest_plasmon_eV": 18.75, "interband_onset_eV": null, "reflectance_percent": {"450 nm": 51, "550 nm": 53, "633 nm": 50, "650 nm": 50}, "permittivity_at_633_nm": {"ε1": 11, "ε2": 21}, "interband_ε2": {"0.5 eV": 37, "0.75 eV": 28, "1 eV": 31, "1.25 eV": 24, "1.5 eV": 20, "2 eV": 22, "3 eV": 18, "5 eV": 9.3}, "colour_CIELAB": {"L*": 78, "a*": -2, "b*": 1, "C*": 3}, "sunlight_absorbed_by_an_opaque_piece_percent": 46, "daylight_through_a_10_nm_film_percent": 19, "width_of_hyperbolic_range_eV": 0.01, "absorption_of_a_small_sphere_in_water_um2_per_um3": {"400 to 700 nm": 11, "700 to 1350 nm": 4.7}, "mean_interband_ε2_from_800_to_2500_nm": 27}, "structure": {"cell": {"a": 4.154, "b": 6.55, "c": 12.355}, "sites": [["Nb", "2a", 0, 0, 0], ["Rh", "4h", 0, 0.2382, 0.5], ["Rh", "8l", 0, 0.2509, 0.1684], ["Ga", "2d", 0.5, 0, 0.5], ["Ga", "4i", 0, 0, 0.3321], ["Ga", "4j", 0.5, 0, 0.1631]], "relaxed_in": "r²SCAN", "starting_structure": "a calculated one from the Alexandria database"}, "ground_state": {"method": "r²SCAN", "program": "dft", "energy_above_hull_meV_per_atom": 30, "magnetic_order": "none"}, "notes_on_the_results": {"notes": ["The free electrons' plasma energy is 3.59 eV (2.9 along a, 5.2 along b and 1.7 along c). The plasmon is given for light polarised along b, where the crystal conducts best. That polarisation's ε₁ first rises through zero at 1.66 eV, but with an ε₂ of 21 that is too damped to count as a plasmon. The lowest zero that is sharp, or has little loss, is the plasmon at 18.75 eV.", "For light polarised along b, the ε₂ of the transitions between bands is already over 1 at 0.3 eV, the lowest energy that is looked at, so no onset is given. A clear window, in which it stays under 1 just above the plasmon, is looked for only where the plasmon lies under 5 eV.", "At 633 nm, depending on the polarisation, it reflects 47% along a, 53% along b and 51% along c, a contrast of 5 points by the unrounded values.", "The absorption of a small sphere of it in water has no strong, clear peak between 0.5 and 5 eV, but rises to 49 μm² per μm³ by 5 eV. The sphere's plasmon needs ε₁ near −3.5 and a small ε₂.", "From 4.32 eV to 5.69 eV, ε₁ is negative for one polarisation and positive for another, and that is the widest of several such stretches. But to count as hyperbolic it has to be larger in size than ε₂ in both, and no such range is 0.05 eV wide. Within that stretch it comes nearest at 4.52 eV, where ε is 0.83 + 9.8i along a, −1.2 + 9.7i along b and −0.07 + 9.5i along c."]}, "run_times": {"this_property": ["r²SCAN single point with independent-particle optics (12 atoms, 432 k-points, 180 bands, k·p interpolation between the k-points): 3.1 min on 4 vCPUs (AMD EPYC)."]}}